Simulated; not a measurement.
{"formula": "Ge4Se9", "space_group": "Pca2_1", "property": "point defect", "of": {"defect": "P on Se's site", "site": ["Se", "4a", 0.1774, 0.5366, 0.8083]}, "method": {"name": "HSE06 supercell at one k-point, with the atoms relaxed from where r²SCAN+rVV10 left them after a search in PBEsol, and corrected for its size, with r²SCAN+rVV10's changes of energy in a larger supercell of 208 atoms", "program": "VASP 6.6.1, with our DFT code for the band gap and the permittivities, and pydefect 0.10.1 for the correction", "known_error": "Only two deep acceptors' levels were checked, which were 0.06 and 0.13 eV deeper than measured; those tests had no larger supercell and no relaxation in the hybrid."}, "notes": ["Only the nearest neighbours are listed, so longer bonds may be left out. An element's sites are numbered in the order in which the structure lists them.", "The remaining notes are on the crystal's structure and ground state.", "The gap in r²SCAN+rVV10 is typically 20 to 30% too narrow, by our tests."], "caution": "Some of these results are doubtful; see the notes after them.", "values": {"host_band_gap_eV": 2.36, "stable_charges": [1, -1], "further_charges_may_be_stable": true, "transition_levels": [{"charges": "+1/-1", "above_valence_band_eV": 0.98, "below_conduction_band_eV": 1.38}]}, "structure": {"cell": {"a": 17.842, "b": 7.03, "c": 12.094}, "sites": [["Ge", "4a", 0.0418, 0.1752, 0], ["Ge", "4a", 0.145, 0.6793, 0.498], ["Ge", "4a", 0.1691, 0.8101, 0.9217], ["Ge", "4a", 0.2261, 0.308, 0.934], ["Se", "4a", 0.0082, 0.329, 0.8312], ["Se", "4a", 0.0436, 0.8386, 0.9793], ["Se", "4a", 0.0525, 0.7569, 0.6317], ["Se", "4a", 0.1093, 0.8286, 0.3295], ["Se", "4a", 0.149, 0.2954, 0.0922], ["Se", "4a", 0.1466, 0.341, 0.4809], ["Se", "4a", 0.1774, 0.5366, 0.8083], ["Se", "4a", 0.2157, 0.0538, 0.8058], ["Se", "4a", 0.2432, 0.7878, 0.0811]], "relaxed_in": "r²SCAN+rVV10", "starting_structure": "a measured one from the Crystallography Open Database"}, "ground_state": {"method": "r²SCAN+rVV10", "program": "our DFT code", "energy_above_hull_meV_per_atom": 6, "magnetic_order": "none"}, "notes_on_the_results": {"notes": ["Charges from +1 to −1 were calculated, in a supercell of 104 atoms whose images lie 14.0 Å apart. There, at one mean-value k-point, away from Γ, VASP relaxed 49 defect structures with PBEsol, and then, with r²SCAN+rVV10, the best at each charge that the defect held. A relaxation stops, often at its first step in the second functional, once it is predicted to gain under 4 meV more in the first or 8 meV in the second, and that gain is counted. One that runs out of steps may have up to 50 meV left. The size correction (after Kumagai and Oba) uses a static permittivity taken as 5.4 to 10.0 by axis. In our DFT code's perturbation theory with r²SCAN a polar vibration is too near zero in frequency to fix the permittivity, and that vibration is taken as real and very soft. Each of three sites of Se had its own search through the charges. The numbers here are for the site Se7, on which the defect costs least in r²SCAN+rVV10, to within 0.05 eV, at a charge of 0. Of the nine sites that Se has, only three were calculated.", "VASP then relaxed the perfect cell and three of the defect's structures in HSE06, on the same lattice but without dispersion forces. The perfect cell's atoms moved by up to 0.04 Å, which gained 0.16 eV, and the defect's structures were given the same moves beforehand. The valence-band top is the perfect cell's highest level, moved by r²SCAN's step from its k-point to the true top. The gap of 2.36 eV is HSE06's by our DFT code on r²SCAN's structure, plus the 0.08 eV by which relaxing widened it at the cell's k-point.", "With r²SCAN+rVV10, VASP also relaxed the states that are stable or nearly so in a larger supercell, of 208 atoms whose images lie 18.5 Å apart, and corrected them likewise. That changed their energies by +0.02 eV at +1, −0.03 eV at 0 and −0.01 eV at −1. HSE06 wasn't run in that cell, and its energies at those charges are given the same changes.", "As the Fermi level rises through the gap, the defect's charge goes from +1 to −1. (+1/−1) lies 0.98 eV above the valence-band top and 1.38 eV below the conduction-band bottom. It takes more than one electron at once, but there the charge 0 lies 0.01 eV higher, so near that a negative U isn't shown.", "Counting from the valence-band top, the study from r²SCAN+rVV10's energies, in HSE06's gap of 2.28 eV on r²SCAN's structure, has (+1/0) at 0.79 eV; (0/−1) at 0.88 eV.", "At a charge of −1, it has 2 Ge at 2.32 Å and 1 Se at 2.35 Å, where Se had 2 Ge at 2.36 Å, and one Se atom has moved 0.8 Å towards the defect's site. At a charge of +1, it has 1 Se at 2.25 Å and 2 Ge at 2.34 to 2.36 Å, where Se had 2 Ge at 2.36 Å, and lies 0.3 Å off the site, and 2 Se atoms have moved 0.8 to 0.9 Å off their sites.", "The defect's own relaxation in HSE06 gained 0.02 eV at +1, 0.03 eV at 0 and 0.03 eV at −1.", "The following capture's numbers are only for information, and aren't settled, since one of its two states isn't counted as stable. At a charge of 0 the defect can capture an electron from the conduction-band bottom, which frees 1.39 eV. The atoms then move, by 8.8 amu^½ Å in mass-weighted distance, and give 0.66 eV to phonons, so the emission peaks at 0.73 eV. By the forces that set off that motion, the phonons' mean energy is 21 meV, and so the Huang–Rhys factor is 31. That makes the band 0.28 eV wide at half its height in the cold, and 0.45 eV at 300 K. The two states' parabolas cross 0.20 eV up, which is the classical barrier to capture without light. Any error in HSE06's gap passes into these energies. This capture is at the level (0/−1), 0.97 eV above the valence-band top and 1.39 eV below the conduction-band bottom. That isn't among the levels above, since the state at a charge of 0 misses being stable by 0.01 eV where it comes nearest. In that state, with one unpaired electron and 88% of the atoms' spin on two Se, it has 1 Se at 2.26 Å and 2 Ge at 2.33 to 2.36 Å, where Se had 2 Ge at 2.36 Å, and lies 0.3 Å off the site, and one Se atom has moved 0.8 Å towards the defect's site.", "At a charge of +1 at least one starting structure didn't settle, or rearranged the whole cell, and is left out.", "The levels on the other sites are only for information, and are from r²SCAN+rVV10's energies in the first supercell, counted from HSE06's valence-band top. On Se5 it costs 0.35 eV more in mid-gap, and has (+1/0) at 0.69 eV; (0/−1) at 1.25 eV. On Se6 it costs 0.45 eV more in mid-gap, and has (+1/0) at 0.61 eV; (0/−1) at 1.23 eV."]}, "run_times": {"this_property": ["Our DFT code, r²SCAN single point (52 atoms, 8 k-points): 72 s on 4 vCPUs (AMD EPYC).", "Our DFT code, r²SCAN single point (52 atoms, 36 k-points): 72 s on 16 vCPUs (AMD EPYC).", "Our DFT code, r²SCAN single point with band energies, 3 runs (52 atoms): from 37 s (8 k-points, bands at 4 k-points) to 88 s (8 k-points, bands at 27 k-points) on 16 vCPUs (AMD EPYC), summing to 2.9 min.", "Our DFT code, HSE06 single point (52 atoms, 4 k-points): 8.1 min on 32 vCPUs (AMD EPYC).", "Our DFT code, r²SCAN DFPT Γ-point phonons, permittivity and Born charges with their ground state (52 atoms, 12 k-points, further k-points of its own for the field's response): 16 min on 16 vCPUs (AMD EPYC).", "pydefect, finite-size charge corrections, 50 runs: 2 to 3 s each on 4 vCPUs, summing to 2.1 min.", "Its runs, timed or not, include those on the perfect crystal, and the semilocal search for the defect's structures."]}}